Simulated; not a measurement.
{"formula": "TeI4", "space_group": "I4_1/amd", "property": "relaxed structure and ground state", "method": {"name": "r²SCAN0", "program": "dft", "in_general": "The crystal is relaxed with density functional theory in a plane-wave PAW code, using r²SCAN0, a hybrid of r²SCAN with a quarter of exact exchange, with spin. DFT starts from a learned potential's guess (PET-MAD or PET-OMat) where that lies near the starting structure, and from the starting structure too where the guess goes far. A few collinear magnetic orders are tried wherever a moment survives, and the relaxation keeps the starting symmetry unless such an order lowers it. All this is at 0 K, for perfectly ordered crystals, without zero-point energy, spin–orbit coupling, a Hubbard U or long-range dispersion forces. Here r²SCAN relaxes each crystal first and searches its magnetic orders. r²SCAN0 then relaxes it again on a coarser k-mesh, and its energy is corrected to the usual mesh by the change that r²SCAN shows between the two. In HSE06, where we tested it, that leaves an error of about 2 meV per atom in an insulator, and up to 20 in a metal. Where both functionals give a crystal no moments and a gap of over 0.15 eV, and r²SCAN shows that the coarser mesh displaces its structure, that is corrected in the same way.", "caveats": ["Here k is in the reciprocal axes of the conventional cell. r²SCAN0 is meant for wide gaps. In our tests, those that it put under 5 eV were 0.8 eV too wide on average.", "Spin–orbit coupling, which is left out, may narrow this gap. In our tests on 207 iodides, pooled over methods from PBE and r²SCAN to hybrids and G₀W₀, it took 0.2 eV off the gap in the median, and up to 0.5."]}, "structure": {"origin_choice": 2, "cell": {"a": 17.483, "c": 12.009}, "sites": [["Te", "16h", 0, 0.1135, 0.2305], ["I", "16h", 0, 0.1248, 0.5026], ["I", "16h", 0, 0.1265, 0.0032], ["I", "32i", 0.1166, 0.0082, 0.2399]], "relaxed_in": "r²SCAN0", "starting_structure": "a calculated one from the Materials Project", "before_relaxation": {"space_group": "I4_1/amd", "origin_choice": 2, "cell": {"a": 17.337, "c": 12.095}, "sites": [["Te", "16h", 0, 0.1116, 0.23], ["I", "16h", 0, 0.124, 0.5014], ["I", "16h", 0, 0.1259, 0.0015], ["I", "32i", 0.1201, 0.0045, 0.2399]]}}, "values": {"volume_Å3_per_atom": 45.88, "density_g_per_cm3": 4.6, "formation_energy_eV_per_atom": -0.124, "band_gap_eV": 3.35, "least_direct_gap_eV": 3.35, "magnetic_order": "none"}, "notes_on_the_results": {"notes": ["Relaxed TeI₄: space group I4_1/amd, 40 atoms in the primitive cell, 45.88 Å³ per atom, 4.60 g/cm³", "Neighbours: Te has 6 I (3 at 2.74 to 2.75 and 3 at 3.25 to 3.27 Å). I1 has 3 Te (2 at 3.25 and 1 at 3.27 Å). I2 has 1 Te at 2.74 Å. I3 has 1 Te at 2.75 Å.", "The strongest bonds, judged by their lengths, form separate Te₄I₁₆ groups, and the shortest contact between those is I–I at 4.27 Å.", "Formation energy: −0.124 eV per atom, from trigonal Te (space group P3_121) and solid I₂ (space group Cmce).", "Magnetism: no moments.", "r²SCAN had relaxed the crystal to 45.65 Å³ per atom.", "Band gap (r²SCAN0): 3.35 eV, direct, at a point near k = (0, 0, 0.53). Spin–orbit coupling, which is left out, may narrow this gap. In our tests on 207 iodides, pooled over methods from PBE and r²SCAN to hybrids and G₀W₀, it took 0.2 eV off the gap in the median, and up to 0.5. On this structure r²SCAN's gap is 2.11 eV, from the zone-boundary point k = (0.5, 0, 0.5) to a point near k = (0, 0, 0.53), and its least direct gap is 2.13 eV. Here k is in the reciprocal axes of the conventional cell. r²SCAN0 is meant for wide gaps. In our tests, those that it put under 5 eV were 0.8 eV too wide on average."]}, "run_times": {"this_calculation": ["The learned potential PET-MAD, first guess at the structure, which DFT may not use (40 atoms): 12 s on 4 vCPUs (AMD EPYC).", "r²SCAN single point, 2 runs (40 atoms): 20 s (3×3×3 k-mesh) and 30 s (2×2×2 k-mesh, spin-polarised) on 16 vCPUs (AMD EPYC).", "r²SCAN single point (40 atoms, 3 k-points): 19 s on 4 vCPUs (AMD EPYC).", "r²SCAN relaxation, 2 runs (40 atoms): 32 s (2×2×2 k-mesh, 6 steps) and 32 s (3×3×3 k-mesh, 2 steps) on 16 vCPUs (AMD EPYC).", "r²SCAN0 relaxation (40 atoms, 3 k-points, 6 steps): 3.4 min on 32 vCPUs (AMD EPYC).", "r²SCAN single point with band energies, 3 runs (40 atoms, 2×2×2 k-mesh): from 42 s (bands at 30 k-points) to 85 s (bands at 41 k-points) on 16 vCPUs, summing to 3.2 min.", "r²SCAN0 single point with band energies (40 atoms, 3 k-points, bands at 3 k-points): 1.7 min on 32 vCPUs (AMD EPYC).", "Together these used 4.1 vCPU-hours."]}}